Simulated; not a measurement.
{"formula": "Pt3InB", "space_group": "R-3m", "property": "electric field gradients and quadrupole couplings", "method": {"name": "r²SCAN", "program": "dft", "known_error": "These runs use's own PAW data, which differ from the ground state's."}, "notes": ["The gradients are for atoms at rest. Vzz is the tensor's principal value of largest size. A coupling is the size of eQVzz/h, for the isotope's tabulated quadrupole moment Q (Stone, IAEA, INDC(NDS)-0833, 2021).", "Spin–orbit coupling is left out, which can move the gradients at and beside Pt and In. In our tests it moved some heavy elements' by next to nothing, and Bi's in Bi₂Se₃ by over half.", "We haven't compared a gradient at Pt with measurement, so the known error doesn't cover it."], "caution": "Some of these results are doubtful; see the notes after them.", "values": {"sites": {"Pt": {"Vzz_1e21_V_per_m2": -23.9, "asymmetry": 0.66, "Vzz_axis": "at right angles to c"}, "In": {"Vzz_1e21_V_per_m2": 7.18, "asymmetry": 0.0, "isotope": "115In", "quadrupole_coupling_size_MHz": 134, "highest_NQR_line_MHz": 22.3}, "B": {"Vzz_1e21_V_per_m2": -0.67, "asymmetry": 0.0, "isotope": "11B", "quadrupole_coupling_size_MHz": 0.653, "highest_NQR_line_MHz": 0.327}}}, "structure": {"cell": {"a": 5.508, "c": 18.316}, "sites": [["Pt", "18h", 0.1668, 0.8332, 0.4143], ["In", "6c", 0, 0, 0.1192], ["B", "6c", 0, 0, 0.3321]], "relaxed_in": "r²SCAN", "starting_structure": "a guess, made by putting other elements into another crystal's structure, and relaxing or resizing it with learned potentials"}, "ground_state": {"method": "r²SCAN", "program": "dft", "energy_above_hull_meV_per_atom": 0, "magnetic_order": "none"}, "notes_on_the_results": {"notes": ["By Löwdin's projections in the DFT code, Pt's d orbitals hold 8.93 electrons, and dxy + dx²−y² − (dxz + dyz)/2 − dz² is +0.15, with z along the axis of Vzz. These counts move charge from anions to cations, so they compare only between sites with like neighbours, and to about 0.03 electron. A positive imbalance makes Vzz more positive, but uneven p orbitals, which aren't counted, often outweigh it.", "The gradient at Pt is what is left of large parts that cancel.", "At In and B, a coarser mesh of k-points may change the gradient by up to a quarter, or by 0.04 × 10²¹ V/m² where it is small."]}, "run_times": {"this_property": ["r²SCAN single point with electric field gradients (10 atoms, 2,700 k-points): 67 s on 4 vCPUs (Intel Xeon).", "r²SCAN single point with electric field gradients on a coarser k-mesh as a check (10 atoms, 1,600 k-points): 72 s on 4 vCPUs (Intel Xeon).", "r²SCAN single point (10 atoms, 675 k-points): 21 s on 4 vCPUs (AMD EPYC).", "Together these used 11 vCPU-minutes."]}}